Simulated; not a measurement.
{"material": "amorphous Si₆₉Al₂₀Zr₁₁ oxynitride with 31% N", "nominal_atomic_percent": {"Al": 7.56, "N": 19.28, "O": 42.91, "Si": 26.09, "Zr": 4.16}, "how_its_cells_were_made": "The learned potential PET-MAD-S 1.6 cooled 6 melts of about 100 atoms (starting temperature 3900 to 4100 K) at 86 to 91 K/ps, with its pressure corrected to DFT's, to 45% of their starting temperature, and then to 300 K in a few ps. VASP, in r²SCAN+rVV10 without spin, then relaxed each glass's atoms and volume at 0 K. Springs kept the hot anions from pairing. So fast a quench leaves more disorder than a real glass has, and the composition may really crystallise or unmix.", "cell": "Number 3 of 6. One cell's values scatter about the glass's.", "atoms_in_the_cell": {"Al": 8, "N": 20, "O": 44, "Si": 26, "Zr": 5}, "structure": {"method": "A learned potential's quench, last relaxed in r²SCAN+rVV10 by our DFT code.", "cubic_cell_side_angstrom": 10.716, "positions_angstrom": {"Al": [[5.76, 6.43, 8.25], [10.37, 1.05, 9.45], [10.0, 7.39, 5.04], [2.8, 6.76, 3.48], [2.04, 10.3, 7.3], [9.73, 8.72, 2.38], [10.68, 10.19, 5.28], [5.42, 3.89, 6.75]], "N": [[10.7, 3.77, 3.97], [1.07, 0.43, 8.6], [2.21, 4.14, 10.58], [10.19, 1.29, 5.26], [3.44, 10.08, 8.65], [4.23, 7.48, 7.53], [6.03, 1.46, 2.93], [8.02, 2.86, 4.35], [4.03, 8.16, 4.89], [9.86, 9.31, 6.79], [2.35, 8.44, 2.91], [3.19, 1.69, 10.07], [1.91, 5.43, 2.45], [3.58, 4.24, 6.59], [9.5, 10.38, 1.54], [1.79, 9.9, 5.5], [6.32, 5.49, 6.78], [0.59, 1.54, 0.34], [3.55, 0.12, 3.46], [5.85, 9.22, 3.05]], "O": [[8.47, 7.53, 2.52], [5.69, 4.09, 3.31], [0.24, 8.11, 1.28], [7.38, 9.11, 0.31], [4.2, 4.88, 1.15], [2.23, 9.55, 0.16], [1.51, 8.54, 8.09], [8.8, 5.0, 8.74], [4.49, 6.55, 2.95], [0.5, 7.0, 6.4], [7.87, 0.8, 6.54], [2.66, 2.39, 1.94], [5.64, 2.65, 5.5], [3.18, 1.44, 6.89], [10.52, 6.42, 3.74], [4.9, 5.36, 9.29], [6.91, 7.64, 8.88], [9.03, 10.45, 9.48], [5.0, 10.17, 6.44], [5.08, 0.27, 1.08], [4.87, 8.29, 10.34], [8.68, 4.78, 2.38], [8.5, 6.43, 0.19], [10.07, 8.98, 4.13], [9.79, 7.48, 8.73], [8.63, 6.72, 5.8], [9.22, 2.31, 9.12], [2.21, 2.25, 4.53], [6.31, 10.14, 8.88], [1.16, 3.21, 6.35], [0.12, 5.7, 10.3], [6.57, 8.23, 6.35], [2.55, 7.02, 0.48], [0.39, 3.91, 8.47], [2.11, 5.98, 8.62], [9.04, 3.27, 6.74], [9.5, 2.29, 2.15], [5.8, 2.93, 0.53], [0.91, 0.73, 2.9], [5.38, 2.75, 8.22], [7.5, 1.07, 0.44], [6.54, 5.95, 1.57], [2.07, 5.75, 4.79], [6.44, 6.77, 4.32]], "Si": [[1.78, 8.4, 1.32], [2.05, 2.41, 0.39], [9.16, 3.47, 3.2], [10.45, 1.04, 1.75], [1.18, 4.89, 9.42], [9.49, 3.61, 8.26], [8.34, 10.41, 0.3], [6.31, 8.78, 9.87], [7.06, 6.63, 5.82], [5.32, 5.25, 2.28], [0.83, 5.23, 3.69], [2.74, 2.84, 6.24], [6.32, 2.73, 4.03], [5.13, 10.66, 2.73], [2.85, 9.43, 4.25], [8.7, 2.02, 5.74], [2.34, 0.21, 9.72], [0.55, 2.56, 5.0], [2.63, 5.39, 1.01], [4.91, 8.57, 6.37], [8.13, 6.2, 1.74], [5.38, 7.85, 3.71], [2.43, 1.32, 3.13], [6.15, 1.51, 1.2], [9.42, 6.19, 9.65], [0.04, 8.08, 7.57]], "Zr": [[2.71, 6.13, 6.68], [4.83, 0.7, 7.97], [8.07, 9.84, 7.55], [4.52, 3.56, 9.92], [3.18, 8.05, 9.34]]}}, "density": {"method": "The volume that VASP's r²SCAN+rVV10 gave after the learned potential's quench.", "known_error": "It was 4% from the measured density (root mean square) in 45 oxide glasses and dense films.", "g_per_cm3": 3.22}, "thermal_conductivity": {"method": "Calculated by the harmonic theory of Allen and Feldman, in r²SCAN+rVV10 without spin, by our plane-wave PAW DFT code. That relaxed the cell's atoms again at its volume, to 0.003 eV/Å, and found its force constants by perturbation theory, at 500 eV and Γ. They were interpolated to 4×4×4 wavevectors, with the long-ranged forces of the Born charges. A mode's diffusivity sums its couplings to the others by the heat flux, and we gave that sum's delta function a Gaussian's standard deviation of 1.5 meV, which is four spacings of the lower half of the modes. The modes have Bose–Einstein statistics, and the structure is frozen at every temperature. Anharmonicity, the long free paths of sound waves, any electrons' heat and a film's interfaces are left out.", "known_error": "It usually reads low, and it failed its check on films. For about 55 bulk oxide glasses at room temperature, it gave a median 0.8 of the measured value, and 0.65 to 1.1 for eight in ten. About a quarter of those were measured as diffusivities, which we multiplied by our own heat capacities. For 19 oxide and nitride films the median was 0.8 too, but that range was 0.5 to 1.6, and it predicted the changes between one laboratory's films no better than assuming none. In–Zn and In–Ga–Zn oxides read 0.45 to 0.75, and no oxide of Hf or Zr could be checked. Other temperatures are nearly unchecked, and the cold values can be much lower still, as Si₃N₄'s was at 100 K.", "at_300_k_w_per_m_k": 1.04, "along_x_y_and_z_at_300_k_w_per_m_k": [0.961, 1.12, 1.05], "by_temperature_w_per_m_k": {"100 K": 0.449, "150 K": 0.673, "200 K": 0.835, "250 K": 0.953, "300 K": 1.04, "400 K": 1.16, "500 K": 1.24, "600 K": 1.28}}, "dielectric_response": {"method": "Perturbation theory in r²SCAN+rVV10 by our DFT code, on a shifted 2×2×2 mesh, with the ions' part from the harmonic modes at Γ. One soft mode can dominate that part in a cell.", "known_error": "These weren't themselves checked against measurements. In 356 oxide cells both constants were a median 2% above those of a method in VASP, whose static constant erred by about 25% against measured oxides. That one was 1.6 to 1.8 times too high for five of nine films with much La or Zr, and only 0.4 to 0.6 of the four highest measured constants, those of Nb₂O₅, SrTa₂O₆, LaLuO₃ and a bismuth borate.", "electronic_dielectric_constant": 3.33, "static_dielectric_constant": 9.58, "mean_born_charges_e": {"Al": 2.75, "N": -2.31, "O": -1.96, "Si": 3.34, "Zr": 4.7}}, "run_times": ["r²SCAN+rVV10 relaxation, perturbation theory with a field and Allen–Feldman sums in our DFT code (103 atoms): 291 s on 16 vCPUs (AMD EPYC)."]}